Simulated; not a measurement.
{"formula": "Ta3V3Pt2", "space_group": "Pmm2", "property": "magnetic ground state among collinear orders", "method": {"name": "r²SCAN", "program": "dft", "known_error": "On metals of V to Ni other than oxides and halides in our tests, it told rightly whether a magnet has a net moment or is an antiferromagnet in 82 of 96, made strong magnets' net moments 14% too large on average, and gave moments to 13 of 22 that have no magnetic order. Its competing phases and elements may have used any of our builds. Put on one zero, their energies agreed within 0.13 meV per atom in nine of ten, but about one magnetic run in fifty ended in another state."}, "notes": ["The moments are spins alone, and a site's is that within a sphere whose radius is about 0.4 of its atom's shortest bond.", "A label such as Ta1 counts that element's sites, in the structure's order.", "The values with spin–orbit coupling rest on a further run, with no atom moved and the spins started along c. All the others leave it out.", "The polarisation is averaged over about 0.1 eV.", "Moments that are too large can reverse the polarisation's sign, as they do in iron.", "In our tests r²SCAN made most magnetic metals' net moments too large, a few by over half. A weak moment can be several times too large, and even a large one may not be real."], "caution": "Some of these results are doubtful; see the notes after them.", "structure": {"cell": {"a": 4.968, "b": 5.086, "c": 4.986}, "sites": [["Ta", "1a", 0, 0, 0], ["Ta", "2h", 0.5, 0.2497, 0.263], ["V", "1a", 0, 0, 0.4976], ["V", "2f", 0.2503, 0.5, 0.7503], ["Pt", "1b", 0, 0.5, 0.2533], ["Pt", "1c", 0.5, 0, 0.7575]], "relaxed_in": "r²SCAN", "starting_structure": "a calculated one from the Open Quantum Materials Database"}, "values": {"magnetic_order": "ferrimagnetic", "kind_of_order_is_decided_in_this_method": false, "net_moment_μB_per_formula_unit": 0.57, "magnetisation_T": 0.053, "site_moments_μB": {"Ta1": -0.04, "V1": 0.52, "V2": [1.36, -1.36]}, "spin_polarisation_at_fermi_level_percent": 17, "with_spin_orbit": {"sizes_of_spin_moments_μB": {"V": {"from": 0.49, "to": 1.35}}, "net_spin_moment_μB_per_formula_unit": 0.52}, "without_it_on_the_same_k_points": {"sizes_of_spin_moments_μB": {"V": {"from": 0.56, "to": 1.37}}, "net_spin_moment_μB_per_formula_unit": 0.59}, "list_of_orders": [{"order": "the ground state's order (spins opposed in all of the V2–V2 pairs at 2.47 Å, half of the V1–V2 pairs at 3.09 Å and none of the V1–V1 pairs at 5.08 Å)", "energy_meV_per_magnetic_atom": -62}, {"order": "spins opposed in all of the V2–V2 pairs at 2.47 Å, half of the V1–V2 pairs at 3.09 Å and all of the V1–V1 pairs at 5.08 Å", "energy_meV_per_magnetic_atom": -38}, {"order": "spins opposed in all of the V2–V2 pairs at 2.47 Å (1.3 μB on only 2/3 of the V)", "energy_meV_per_magnetic_atom": -30}, {"order": "parallel spins (0.6 μB on V)", "energy_meV_per_magnetic_atom": 0}]}, "ground_state": {"method": "r²SCAN", "program": "dft", "energy_above_hull_meV_per_atom": 20}, "notes_on_the_results": {"notes": ["By their coarse meshes of k-points, the list's energies can be several meV off.", "The magnetic order is undecided, since most of the net moment is that of V spins, alone or in chains or layers, on which the other spins' couplings largely cancel, and no order was obtained that differs only in that these alternate. The values are for the one that ends lowest. Spins are opposed in all of the V2–V2 pairs at 2.48 Å and in half of the V1–V2 pairs at 3.10 Å.", "This is the lowest state found from 19 collinear starts. The list's distances and energies, per V, are from rougher runs with fewer k-points, on the structure relaxed from parallel spins. With the two compared states relaxed and with the full k-points, this state lies 67 meV per V below parallel spins. The list leaves out further states, from −18.9 up."]}}